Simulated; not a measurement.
{"formula": "YNiGa4", "space_group": "Cmcm", "property": "phonon spectrum", "method": {"name": "harmonic phonons by finite displacements in r²SCAN", "program": "The DFT code for the forces and phonopy 4.13 for the interpolation, with our own scripts for the force constants and sums", "known_error": "In our tests on crystals that r²SCAN makes metals without moments, the entropy at 298 K was typically 2% from the measured one and at worst 13% too low (13 crystals), the highest optical frequency at Γ, without any longitudinal shift, typically 4% and at worst 14% (14), and the zone's boundary wasn't tested."}, "notes": ["The force constants are from frozen waves at 12 distinct wavevectors, on a superlattice that is at least 15 Å across.", "The electrons are smeared by 0.15 eV, which weakens any anomaly that comes from the Fermi surface.", "The sums over the modes are given whether or not the crystal survives to each temperature, and leave out anharmonicity, thermal expansion and the electrons' part.", "The k-points can move a metal's low modes far: in our tests a denser mesh raised one by half in one metal, and made a large imaginary one real in another.", "An instability that the Fermi surface causes between the calculated wavevectors could be missed, as could a weak one to a uniform strain.", "The Debye temperature is that of a Debye spectrum with the same mean frequency, and can lie far from the usual one, which rests on the sound waves.", "The dispersion's lines are in the reciprocal axes of the conventional cell, and run from Γ up to the wave that doubles the primitive cell. A point with * is interpolated, which is least sure for the lowest branches, and can make a real mode imaginary.", "Wavevectors q are in the reciprocal axes of the conventional cell. After ≡ comes the shortest equivalent one."], "structure": {"cell": {"a": 4.06, "b": 15.184, "c": 6.543}, "sites": [["Y", "4c", 0, 0.3815, 0.25], ["Ni", "4c", 0, 0.7242, 0.25], ["Ga", "4a", 0, 0, 0], ["Ga", "4c", 0, 0.5717, 0.25], ["Ga", "8f", 0, 0.1865, 0.0524]], "relaxed_in": "r²SCAN", "starting_structure": "a calculated one from the Materials Project"}, "values": {"has_imaginary_modes": false, "highest_frequency_cm-1": 281, "optical_frequencies_at_gamma_cm-1": [73, 74, 86, 88, 90, 91, 106, 106, 108, 113, 115, 125, 125, 137, 141, 143, 145, 147, 149, 161, 171, 173, 174, 177, 180, 224, 225, 236, 237, 239, 247, 267, 280], "frequencies_at_zone_boundary_cm-1": {"q = (1, 0, 0) ≡ (0, 1, 0)": [43, 53, 53, 56, 89, 92, 93, 95, 102, 104, 106, 108, 109, 114, 115, 120, 125, 135, 148, 150, 153, 160, 164, 165, 171, 178, 184, 193, 219, 224, 236, 237, 240, 243, 272, 281], "q = (0, 0, 1/2)": [55, 55, 69, 69, 86, 86, 92, 92, 100, 100, 113, 113, 114, 114, 118, 118, 136, 136, 137, 137, 143, 143, 161, 161, 178, 178, 190, 190, 203, 203, 231, 231, 256, 256, 276, 276], "q = (1/2, 1/2, 0)": [58, 58, 78, 78, 89, 92, 96, 99, 106, 107, 113, 114, 121, 123, 127, 127, 142, 148, 151, 153, 157, 167, 171, 173, 176, 179, 185, 189, 200, 204, 240, 240, 253, 253, 275, 276], "q = (1, 0, 1/2) ≡ (0, 1, 1/2)": [63, 63, 76, 76, 86, 86, 93, 93, 101, 101, 111, 111, 115, 115, 117, 117, 133, 133, 136, 136, 148, 148, 177, 177, 179, 179, 184, 184, 196, 196, 230, 230, 256, 256, 275, 275], "q = (1/2, 1/2, 1/2)": [69, 69, 85, 85, 94, 94, 97, 97, 102, 102, 106, 106, 123, 123, 130, 130, 138, 138, 145, 145, 155, 155, 173, 173, 184, 184, 193, 193, 207, 207, 229, 229, 264, 264, 272, 272]}, "dispersion_cm-1": {"(ζ, 0, 0)": {"ζ = 0": [0, 0, 0, 73, 74, 87, 88, 90, 91, 106, 107, 108, 113, 115, 125, 125, 137, 141, 143, 145, 147, 149, 161, 171, 173, 174, 177, 180, 224, 225, 236, 237, 239, 247, 267, 280], "ζ = 1/2": [58, 61, 72, 81, 89, 93, 95, 98, 108, 112, 112, 115, 115, 122, 126, 133, 137, 148, 154, 154, 156, 161, 172, 176, 177, 179, 185, 186, 200, 204, 239, 240, 253, 254, 275, 276], "ζ = 1": [43, 53, 53, 56, 89, 92, 93, 95, 102, 104, 106, 108, 109, 114, 115, 120, 125, 135, 148, 150, 153, 160, 164, 165, 171, 178, 184, 193, 219, 224, 236, 237, 240, 243, 272, 281]}, "(0, ζ, 0)": {"ζ = 0": [0, 0, 0, 73, 74, 87, 88, 90, 91, 106, 107, 108, 113, 115, 125, 125, 137, 141, 143, 145, 147, 149, 161, 171, 173, 174, 177, 180, 224, 225, 236, 237, 239, 247, 267, 280], "ζ = 1/2": [26, 29, 54, 62, 74, 84, 90, 92, 98, 105, 107, 109, 111, 115, 119, 127, 135, 136, 141, 147, 147, 161, 163, 170, 171, 172, 182, 188, 222, 224, 236, 237, 239, 246, 269, 280], "ζ = 1": [43, 53, 53, 56, 89, 92, 93, 95, 102, 104, 106, 108, 109, 114, 115, 120, 125, 135, 148, 150, 153, 160, 164, 165, 171, 178, 184, 193, 219, 224, 236, 237, 240, 243, 272, 281]}, "(0, 0, ζ)": {"ζ = 0": [0, 0, 0, 73, 74, 87, 88, 90, 91, 106, 107, 108, 113, 115, 125, 125, 137, 141, 143, 145, 147, 149, 161, 171, 173, 174, 177, 180, 224, 225, 236, 237, 239, 247, 267, 280], "ζ = 1/4*": [32, 37, 55, 74, 81, 81, 90, 92, 93, 95, 109, 114, 114, 123, 125, 126, 127, 129, 142, 144, 148, 149, 156, 165, 175, 179, 179, 187, 216, 216, 226, 237, 245, 258, 269, 280], "ζ = 1/2": [55, 55, 69, 69, 86, 86, 92, 92, 100, 100, 113, 113, 114, 114, 118, 118, 136, 136, 137, 137, 143, 143, 161, 161, 178, 178, 190, 190, 203, 203, 231, 231, 256, 256, 276, 276]}}, "density_of_states": {"bin_width_cm-1": 20, "percent_of_modes": [0, 0, 2, 8, 12, 15, 12, 12, 10, 8, 4, 7, 4, 6, 0]}, "mean_frequency_cm-1": 151, "mean_frequency_by_element_cm-1": {"Y": 136, "Ni": 195, "Ga": 143}, "debye_temperature_of_the_mean_frequency_K": 289, "widest_gap_cm-1": 0, "zero_point_energy_meV_per_atom": 28.0, "vibrational_free_energy_meV_per_atom": {"50 K": 27, "100 K": 23, "200 K": 2, "298 K": -29, "600 K": -171, "1000 K": -417}, "vibrational_entropy_J_per_K_mol_atoms": {"50 K": 3.7, "100 K": 12.6, "200 K": 26.5, "298 K": 35.7, "600 K": 52.7, "1000 K": 65.3}, "isochoric_heat_capacity_J_per_K_mol_atoms": {"50 K": 8.2, "100 K": 17.0, "200 K": 22.4, "298 K": 23.7, "600 K": 24.6, "1000 K": 24.8}, "isochoric_specific_heat_at_298_K_J_per_g_K": 0.334, "mean_on_site_force_constant_N_per_m": {"Y": 108, "Ni": 146, "Ga": 98}, "rms_displacement_along_one_axis_at_298_K_Å": {"Y": 0.085, "Ni": 0.08, "Ga": 0.094}, "rms_displacement_along_one_axis_at_0_K_Å": {"Y": 0.04, "Ni": 0.042, "Ga": 0.045}, "rms_displacement_by_axis_at_298_K_Å": {"Y": {"a": 0.077, "b": 0.076, "c": 0.1}, "Ni": {"a": 0.077, "b": 0.078, "c": 0.085}, "Ga": {"a": 0.095, "b": 0.09, "c": 0.099}}}, "ground_state": {"method": "r²SCAN", "program": "dft", "energy_above_hull_meV_per_atom": 8, "magnetic_order": "none"}, "notes_on_the_results": {"notes": ["The zone's boundary is listed only where a wave doubles the cell. The softest mode there has 51% of its kinetic energy on Ga, 33% on Y and 17% on Ni, and moves the atoms mostly along c.", "The spectrum has no gap wider than 6 cm⁻¹."]}, "run_times": {"this_property": ["r²SCAN single point, 115 runs: from 11 s (12 atoms, 480 k-points) to 6.8 min (48 atoms, 120 k-points) on 16 vCPUs, summing to 3.6 h.", "phonopy, phonon spectrum and thermal properties from given force constants (12 atoms): 2 s on 4 vCPUs (Intel Xeon).", "phonopy, phonon density of states from given force constants (12 atoms): 2 s on 4 vCPUs (Intel Xeon).", "phonopy, phonon dispersion from given force constants (12 atoms): 2 s on 4 vCPUs (Intel Xeon).", "Together these used 58 vCPU-hours."]}}